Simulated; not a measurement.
{"series": "Cr in the voids of amorphous Ta–N", "what_changes": "the share of N", "about": "These values are gathered from the members' own records, and the series may have further members that aren't given here. A pair of members is compared in the methods that have both. The methods disagree on it if two put it in opposite orders, each by more than any stated margin, and it's otherwise too close to tell if one is within that margin. Signs are counted likewise. A percentage is null where the mean size is within the margin. Agreement between methods doesn't show that they're right.", "quantities": [{"quantity": "the mean solution energy of an extra atom that was put into a void, against its element, in eV", "methods_and_checks": ["Plane-wave PAW DFT, on paths that a learned potential proposed, in cells of 100 to 120 atoms that learned potentials quenched. The other methods are single points on them, and PBEsol's and RPBE's are scaled to their own volumes. This missed its check. It rests on three loose measurements of Cu's activation energy, with a mark of 25% on average. The last probably includes the energy of solution, and our mean top over the element is 58% under it. We found no value that we could use for amorphous Ta–N, Ta–Si–N, Ti–Si–N, W–N or a carbide. In 32 scored cases in metallic glasses the same barrier was on average 53% off, and too low in all. So these single hops' barriers and rates shouldn't be taken for those of long-range diffusion. No solution energy was checked. Sites differ, so in nitrides and carbides a case's mean solution energy has a standard error of about 0.24 eV (34% of its typical size), and its mean barrier one of 0.23 eV (18%). In other hosts those are 0.16 eV (26%) and 0.18 eV (16%)."], "members": [{"member": "amorphous Ta₄N"}, {"member": "amorphous TaN"}, {"member": "amorphous Ta₄N₅"}]}, {"quantity": "the mean barrier of the lowest single hop that was found from where it came to rest, in eV", "methods_and_checks": ["Plane-wave PAW DFT, on paths that a learned potential proposed, in cells of 100 to 120 atoms that learned potentials quenched. The other methods are single points on them, and PBEsol's and RPBE's are scaled to their own volumes. This missed its check. It rests on three loose measurements of Cu's activation energy, with a mark of 25% on average. The last probably includes the energy of solution, and our mean top over the element is 58% under it. We found no value that we could use for amorphous Ta–N, Ta–Si–N, Ti–Si–N, W–N or a carbide. In 32 scored cases in metallic glasses the same barrier was on average 53% off, and too low in all. So these single hops' barriers and rates shouldn't be taken for those of long-range diffusion. No solution energy was checked. Sites differ, so in nitrides and carbides a case's mean solution energy has a standard error of about 0.24 eV (34% of its typical size), and its mean barrier one of 0.23 eV (18%). In other hosts those are 0.16 eV (26%) and 0.18 eV (16%)."], "members": [{"member": "amorphous Ta₄N"}, {"member": "amorphous TaN"}, {"member": "amorphous Ta₄N₅"}]}, {"quantity": "the mean energy at that hop's top, against the guest's element, in eV", "methods_and_checks": ["Plane-wave PAW DFT, on paths that a learned potential proposed, in cells of 100 to 120 atoms that learned potentials quenched. The other methods are single points on them, and PBEsol's and RPBE's are scaled to their own volumes. This missed its check. It rests on three loose measurements of Cu's activation energy, with a mark of 25% on average. The last probably includes the energy of solution, and our mean top over the element is 58% under it. We found no value that we could use for amorphous Ta–N, Ta–Si–N, Ti–Si–N, W–N or a carbide. In 32 scored cases in metallic glasses the same barrier was on average 53% off, and too low in all. So these single hops' barriers and rates shouldn't be taken for those of long-range diffusion. No solution energy was checked. Sites differ, so in nitrides and carbides a case's mean solution energy has a standard error of about 0.24 eV (34% of its typical size), and its mean barrier one of 0.23 eV (18%). In other hosts those are 0.16 eV (26%) and 0.18 eV (16%)."], "members": [{"member": "amorphous Ta₄N"}, {"member": "amorphous TaN"}, {"member": "amorphous Ta₄N₅"}]}]}